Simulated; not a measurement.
{"formula": "MgWO4", "space_group": "P2/c", "property": "an insulator's gap by self-consistent GW, the same whatever the starting functional", "method": {"name": "QSGW, starting from the crystal as relaxed in r²SCAN", "program": "VASP 6.6.1; our DFT code", "as_run": ["QSGW, by VASP on top of our DFT code's G₀W₀, on the structure that r²SCAN relaxed in our DFT code, without spin–orbit coupling or phonons. Starting from HSE06, the levels and orbitals are iterated in both G and the screening."], "by_quantity": ["band gap, least direct gap: QSGW"], "in_general": "Quasiparticle self-consistent GW iterates the levels and orbitals until they reproduce themselves, so it doesn't depend on the starting functional. Its screening lacks the attraction between electrons and holes and is too weak, so its gaps were 0.55 eV wider than measured ones on average over 154 crystals (Großmann and colleagues, 2025). Spin–orbit coupling and phonons, which both narrow gaps, are left out. Our DFT code calculates the first step and VASP the further cycles. Our own scripts extrapolate the first step in plane waves and k-points, add the cycles' change, corrected for their coarse mesh, and interpolate onto denser bands."}, "notes": ["QSGW, by VASP on top of our DFT code's G₀W₀, on the structure that r²SCAN relaxed in our DFT code, without spin–orbit coupling or phonons. Starting from HSE06, the levels and orbitals are iterated in both G and the screening.", "Spin–orbit coupling on W can narrow the gap by tenths of an eV or more where its p or d states form a band edge, above all a degenerate one."], "structure": {"cell": {"a": 4.685, "b": 5.687, "c": 4.923, "beta": 90.5}, "sites": [["Mg", "2e", 0, 0.1712, 0.25], ["W", "2f", 0.5, 0.6827, 0.25], ["O", "4g", 0.243, 0.1229, 0.5995], ["O", "4g", 0.284, 0.3925, 0.0634]], "relaxed_in": "r²SCAN", "starting_structure": "a measured one from the Crystallography Open Database"}, "values": {"band_gap_by_QSGW_in_eV": 6.47, "least_direct_gap_by_QSGW_in_eV": 6.52}, "notes_on_the_results": {"notes": ["Band gap by QSGW: 6.47 eV, indirect, from a point near k = (0.26, 0, −0.27) to the zone-boundary point k = (0, 0.5, 0). The least direct gap is 6.52 eV, at the zone-boundary point k = (0, 0.5, 0). Other k-points, in another valley or along a flat band, lie so near an edge in energy that whether the gap is direct is too close to tell. Here k is in the reciprocal axes of the conventional cell.", "Between the two edge states HSE06 gives a gap of 4.87 eV, one step of GW from it gives 5.73 and QSGW gives 6.47."], "on_the_method": {"caveats": ["The numerical error is about ±0.10 eV, its largest part from the first step's extrapolations."], "uncertainty_of_the_calculation": {"band gap": "0.1 eV"}}}, "run_times": {"this_calculation": ["Our DFT code, G₀W₀@HSE06 quasiparticle energies with their ground state, 2 runs (12 atoms, 346 bands, 100 eV screening cutoff): 3.8 min (16 k-points) and 9.6 min (32 k-points) on 4 vCPUs (Intel Xeon).", "Our DFT code, G₀W₀@r²SCAN quasiparticle energies with their ground state, 4 runs (12 atoms, 4 k-points): from 18 s (346 bands, 100 eV screening cutoff) to 7.6 min (1,310 bands, 260 eV screening cutoff) on 4 vCPUs (Intel Xeon), summing to 11 min.", "Our DFT code, r²SCAN single point with band energies (12 atoms, 72 k-points, bands at 10 k-points): 11 s on 4 vCPUs (Intel Xeon)."]}}